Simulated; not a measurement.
{"formula": "TaNbWRu", "space_group": "F-43m", "property": "Bader charges", "method": {"name": "r²SCAN, with Bader's analysis of the density", "program": "our DFT code", "known_error": "In our tests on over 100 crystals, our DFT code's and VASP's mean charges of an element differed by 0.01 e in the median, and by about 0.3 e at most, in perchlorates, where our DFT code's match a calculation with all the electrons."}, "notes": ["A Bader charge is not an oxidation state: in a salt it's usually smaller, and in an alloy it also counts how the atoms share the space.", "Our own script averages the atoms' charges, and gives any maximum of the density on a bond between two like atoms of a non-metal or metalloid to those atoms.", "Electrons between the atoms, as in an electride, count as an atom's unless the density has a maximum there.", "The values leave out spin–orbit coupling."], "structure": {"cell": {"a": 6.383}, "sites": [["Ta", "4a", 0, 0, 0], ["Nb", "4b", 0.5, 0.5, 0.5], ["W", "4c", 0.25, 0.25, 0.25], ["Ru", "4d", 0.75, 0.75, 0.75]], "relaxed_in": "r²SCAN", "starting_structure": "a calculated one from the Alexandria database"}, "values": {"mean_charges_e": {"Ta": 0.96, "Nb": 1.04, "W": -0.8, "Ru": -1.21}, "mean_basin_volumes_Å3": {"Ta": 14.2, "Nb": 13.3, "W": 19.0, "Ru": 18.5}}, "ground_state": {"method": "r²SCAN", "program": "our DFT code", "energy_above_hull_meV_per_atom": 11, "magnetic_order": "none"}, "run_times": {"this_property": ["Our DFT code, r²SCAN single point with Bader charges (4 atoms, 15×15×15 k-mesh): 27 s on 4 vCPUs (Intel Xeon)."]}}